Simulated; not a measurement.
{"formula": "ScPdAl2", "space_group": "Cmcm", "property": "orbital make-up of the electronic states", "method": {"name": "r²SCAN, with Löwdin's projections of the states", "program": "our DFT code", "known_error": "In our tests on 61 crystals, our DFT code and VASP agreed within 0.05 eV on a centre and 1 point on a share nine times in ten, but another choice of orbitals often changes a share by 10 to 60% of itself, and typically moves a centre by 0.1 eV, or by 0.3 for an early metal's d and 0.7 for a metal's p."}, "notes": ["Our DFT code projects the states on free atoms' orbitals, made orthogonal by Löwdin's method, and our own script averages over energy, so counts and shares are approximate.", "A shell's centre is the mean energy of the middle 80% of its filled states, over all its element's atoms, and its marks are the means around their 10% and 90% points. Its count includes its share of the bonds, so a formally empty shell has one too.", "Energies are from the Fermi level, and states are counted down to −12 eV, or −17 for Sc 3d and Al 3p. A shell may have gaps between its marks, so its centre is a mean and needn't be a level. Weight in a distant band can pull a mark far out, and the centre too.", "Densities of states are of both spins, and are converged to about 5%, except beside narrow peaks and in dips. Those at the Fermi level are averaged over about 0.1 eV, so beside a steep edge they take in its tail.", "The rest of the states lies in shells that aren't named, such as most elements' outer s, or in no orbital, as between the atoms. Most metals' empty p shells aren't projected on, so their neighbours' counts and shares take in part of that weight.", "The d shell of Sc is wide enough to take in part of the neighbours' states, so its weight in the filled states and at the Fermi level can be too high."], "structure": {"cell": {"a": 4.197, "b": 9.749, "c": 6.744}, "sites": [["Sc", "4c", 0, 0.0729, 0.25], ["Pd", "4c", 0, 0.7929, 0.25], ["Al", "8f", 0, 0.3615, 0.0502]], "relaxed_in": "r²SCAN", "starting_structure": "a calculated one from the Alexandria database"}, "values": {"filled_shells": {"Sc 3d": {"electrons_per_atom": 1.8, "centre_eV": -1.85, "lower_mark_eV": -5.3, "upper_mark_eV": -0.2}, "Pd 4d": {"electrons_per_atom": 9.3, "centre_eV": -4.12, "lower_mark_eV": -5.3, "upper_mark_eV": -2.7}, "Al 3p": {"electrons_per_atom": 2.4, "centre_eV": -2.99, "lower_mark_eV": -6.6, "upper_mark_eV": -0.6}}, "states_at_the_fermi_level_per_eV_per_atom": 0.42, "mean_states_per_eV_per_atom_in_ranges_from_the_fermi_level": {"−1.5 to 0 eV": 0.54, "−0.3 to 0 eV": 0.5, "0 to 0.3 eV": 0.35, "0 to 1.5 eV": 0.51}, "shares_at_the_fermi_level_percent": {"Sc 3d": 48, "Al 3p": 34, "Pd 4d": 7, "the rest": 11}, "states_at_the_fermi_level_per_eV_per_atom_of_its_element": {"Sc 3d": 0.81, "Pd 4d": 0.12, "Al 3p": 0.28}}, "ground_state": {"method": "r²SCAN", "program": "our DFT code", "energy_above_hull_meV_per_atom": 0, "magnetic_order": "none"}, "notes_on_the_results": {"notes": ["Within 1.5 eV of the Fermi level the density of states, per eV and atom and averaged over about 0.1 eV, is highest (0.95) at +1.15 eV. Within 1.5 eV of the Fermi level it is lowest (0.22) at +0.45 eV."]}, "run_times": {"this_property": ["Our DFT code, r²SCAN single point with density of states (8 atoms, 486 k-points, 2,890-point k-mesh for the density of states): 26 s on 16 vCPUs (AMD EPYC)."]}}